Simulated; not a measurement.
{"material": "amorphous Sc₂Si₂O₇ on GaAs", "family": "amorphous insulators on silicon, germanium and other cubic channels", "design": {"channel": "GaAs", "host": "Si", "guest": "Sc", "share": 0.5, "nitrogen": 0}, "what": "one cell of amorphous Sc₂Si₂O₇", "formula": "Sc20O70Si20", "method": "Quenched from the melt with the learned potential PET-MAD, which also gave the vibrations, and relaxed with its cell in r²SCAN (our DFT code). The gap with vibrations is from one snapshot, so its difference from the gap at rest is noisy. A gap is at Γ. It passes over one filled level for every 20 anions, and up to as many empty ones that are spread over fewer than ten atoms. The optical permittivity is from r²SCAN in VASP.", "check_against_measurements": {"summary": "This method failed its check, against internal photoemission from one group on 12 channels and photoemission from seven groups on silicon. Between channels, a change in the insulator's conduction edge over the channel's valence edge was 0.68 eV off (root mean square), where 0.5 was allowed and predicting no change gives 0.70. A change of insulator was 0.69 eV off for electrons, against 0.64, and 0.87 for holes, against 0.92. Without silica, both were about twice as far off as predicting no change. Against internal photoemission, the conduction edges of insulators other than silica lay 0.5 eV too low on silicon, on average, and 0.5 eV too high on germanium. Barriers for holes were 0.7 eV too high on average, and Al₂O₃'s and HfO₂'s on silicon 0.9 to 2.3 eV too high. Nine of the alloy channels weren't compared, SiGe among them. The channel's gap, which the barrier for electrons subtracts, is unchecked, as are the density, the permittivity and the bonds.", "properties": {}}, "caveats": ["By our own rule, a cell is partly crystallised if its cations' strongest Bragg peak is over half a perfect crystal's. Glassy ones have 0.15 to 0.4 of it, and some lie between.", "The hybrid's gaps of these glasses can miss those of real films by about 2 eV either way. Silica's is 9.9 eV against a measured 8.9 (Afanas'ev and Stesmans, 2000)."], "quench_ps": 13.8, "partly_crystallised": false, "density_g_cm3": 2.739, "optical_permittivity_zz": 2.879, "gap_ev": {"r2scan": 4.924, "hse06": 6.26, "dielectric_dependent_pbe0": 7.798, "dielectric_dependent_pbe0_with_vibrations": 7.525}, "cations": {"Sc": {"anions_around": 5.35, "median_bond_angstrom": 2.092}, "Si": {"anions_around": 4.05, "median_bond_angstrom": 1.627}}, "largest_force_left_ev_angstrom": 0.043, "structure_from_learned_potential": {"lattice_angstrom": [[11.648, 0.0, 0.0], [0.0, 11.648, 0.0], [0.0, 0.0, 11.648]], "sites_fractional": [["O", 0.0042, 0.0499, 0.2692], ["O", 0.395, 0.3351, 0.0141], ["O", 0.3705, 0.777, 0.0858], ["O", 0.2107, 0.8101, 0.9183], ["O", 0.4798, 0.3492, 0.3891], ["Sc", 0.0596, 0.8843, 0.908], ["O", 0.1808, 0.3668, 0.0711], ["O", 0.6913, 0.5568, 0.3241], ["O", 0.5872, 0.3474, 0.1855], ["Si", 0.02, 0.4086, 0.3393], ["O", 0.6352, 0.822, 0.96], ["Sc", 0.5865, 0.4212, 0.0309], ["O", 0.6869, 0.0113, 0.1551], ["O", 0.2582, 0.9229, 0.477], ["Sc", 0.556, 0.299, 0.7317], ["O", 0.2982, 0.3799, 0.5007], ["Sc", 0.3799, 0.0466, 0.4869], ["Si", 0.729, 0.4886, 0.8271], ["Sc", 0.6671, 0.7429, 0.8056], ["Si", 0.846, 0.9268, 0.7339], ["Sc", 0.513, 0.5917, 0.6291], ["O", 0.8204, 0.4956, 0.5109], ["O", 0.0033, 0.2478, 0.9038], ["Sc", 0.0295, 0.145, 0.7235], ["O", 0.8897, 0.4443, 0.306], ["O", 0.5903, 0.4429, 0.8286], ["O", 0.0361, 0.2748, 0.2935], ["O", 0.0449, 0.4002, 0.4753], ["O", 0.9524, 0.979, 0.6655], ["O", 0.0659, 0.3041, 0.6656], ["O", 0.0927, 0.1302, 0.0814], ["Sc", 0.6387, 0.8808, 0.564], ["O", 0.3034, 0.1941, 0.1717], ["O", 0.705, 0.3416, 0.389], ["O", 0.4709, 0.5924, 0.4644], ["O", 0.9656, 0.5486, 0.0255], ["Si", 0.8956, 0.6495, 0.9661], ["Si", 0.4268, 0.3261, 0.5211], ["Si", 0.9523, 0.1664, 0.3228], ["O", 0.3642, 0.5891, 0.6973], ["Si", 0.0521, 0.6755, 0.7457], ["O", 0.2133, 0.6546, 0.1052], ["O", 0.7245, 0.9993, 0.7039], ["O", 0.062, 0.8746, 0.4177], ["O", 0.4253, 0.241, 0.8089], ["Si", 0.1056, 0.1671, 0.9488], ["O", 0.1068, 0.495, 0.2775], ["Sc", 0.5845, 0.9811, 0.3139], ["Si", 0.3023, 0.3266, 0.1253], ["O", 0.5046, 0.4062, 0.6046], ["O", 0.1424, 0.0981, 0.5998], ["O", 0.7584, 0.2089, 0.0436], ["O", 0.9194, 0.1679, 0.4561], ["Si", 0.1856, 0.8945, 0.3589], ["Sc", 0.0998, 0.9268, 0.5754], ["O", 0.865, 0.9209, 0.8715], ["Si", 0.2923, 0.1062, 0.2775], ["Si", 0.7743, 0.4647, 0.3809], ["Sc", 0.5801, 0.6758, 0.3597], ["O", 0.0577, 0.9041, 0.0765], ["O", 0.8629, 0.1734, 0.7432], ["O", 0.0897, 0.0507, 0.8667], ["Si", 0.7324, 0.1415, 0.7166], ["Si", 0.2773, 0.7195, 0.9902], ["O", 0.8531, 0.7509, 0.0495], ["Si", 0.3332, 0.3004, 0.8883], ["O", 0.4019, 0.6366, 0.26], ["O", 0.886, 0.035, 0.0878], ["O", 0.1516, 0.5851, 0.7799], ["Si", 0.2854, 0.5508, 0.8002], ["Sc", 0.1578, 0.2599, 0.5208], ["O", 0.5813, 0.8094, 0.2444], ["O", 0.6768, 0.1983, 0.604], ["Sc", 0.3604, 0.4929, 0.3644], ["O", 0.6038, 0.1644, 0.3347], ["O", 0.7477, 0.4189, 0.9564], ["O", 0.2324, 0.2097, 0.9146], ["Sc", 0.7779, 0.8967, 0.0266], ["Sc", 0.8001, 0.6495, 0.5898], ["Si", 0.7783, 0.116, 0.1393], ["Sc", 0.1047, 0.5079, 0.1101], ["Sc", 0.8285, 0.2746, 0.9024], ["Sc", 0.5516, 0.7404, 0.0884], ["O", 0.2322, 0.7794, 0.2934], ["O", 0.9644, 0.6041, 0.6616], ["O", 0.9862, 0.7104, 0.8696], ["O", 0.2844, 0.4158, 0.8288], ["Sc", 0.9522, 0.4251, 0.6292], ["O", 0.6695, 0.1991, 0.8249], ["O", 0.2093, 0.9928, 0.2584], ["Si", 0.0218, 0.0228, 0.1335], ["O", 0.7128, 0.9887, 0.437], ["O", 0.5058, 0.933, 0.4802], ["O", 0.4146, 0.0463, 0.311], ["O", 0.0921, 0.7988, 0.6994], ["Sc", 0.7429, 0.1539, 0.4466], ["O", 0.7987, 0.8018, 0.6897], ["O", 0.6884, 0.5855, 0.707], ["O", 0.784, 0.6152, 0.8842], ["O", 0.6849, 0.7298, 0.4902], ["Si", 0.5904, 0.3008, 0.3124], ["O", 0.8262, 0.4111, 0.7574], ["O", 0.3315, 0.6165, 0.9177], ["Si", 0.3064, 0.713, 0.2014], ["O", 0.2539, 0.1648, 0.3981], ["O", 0.8241, 0.1734, 0.2604], ["O", 0.571, 0.5827, 0.058], ["O", 0.5573, 0.7707, 0.688], ["O", 0.4306, 0.196, 0.5644], ["O", 0.338, 0.4164, 0.2212]]}, "structure_after_r2scan": {"lattice_angstrom": [[11.885, -0.307, 0.289], [-0.307, 11.458, -0.012], [0.289, -0.012, 11.503]], "sites_fractional": [["O", 0.0066, 0.0466, 0.2769], ["O", 0.3903, 0.3395, 0.0107], ["O", 0.3542, 0.7889, 0.0856], ["O", 0.2106, 0.8288, 0.9107], ["O", 0.4878, 0.3503, 0.3875], ["Sc", 0.0579, 0.8867, 0.9073], ["O", 0.1817, 0.3625, 0.076], ["O", 0.7312, 0.5605, 0.315], ["O", 0.5947, 0.3336, 0.1826], ["Si", 0.0345, 0.4112, 0.337], ["O", 0.6272, 0.8074, 0.9716], ["Sc", 0.5792, 0.4136, 0.0313], ["O", 0.6853, 0.0132, 0.1612], ["O", 0.2519, 0.9189, 0.4751], ["Sc", 0.5588, 0.2986, 0.7292], ["O", 0.3082, 0.382, 0.5034], ["Sc", 0.3794, 0.0453, 0.4847], ["Si", 0.7267, 0.4868, 0.8281], ["Sc", 0.6625, 0.7365, 0.8124], ["Si", 0.8401, 0.9268, 0.7425], ["Sc", 0.5212, 0.5986, 0.6154], ["O", 0.8322, 0.4948, 0.5082], ["O", 0.0058, 0.2589, 0.9006], ["Sc", 0.0229, 0.1524, 0.7232], ["O", 0.9049, 0.4245, 0.3047], ["O", 0.5894, 0.4398, 0.8354], ["O", 0.0549, 0.2709, 0.3077], ["O", 0.0612, 0.4187, 0.472], ["O", 0.9483, 0.9822, 0.6713], ["O", 0.0619, 0.311, 0.6578], ["O", 0.0794, 0.1364, 0.0814], ["Sc", 0.6337, 0.8832, 0.568], ["O", 0.3004, 0.1823, 0.1613], ["O", 0.708, 0.3424, 0.3877], ["O", 0.4932, 0.5941, 0.4429], ["O", 0.9533, 0.5366, 0.0196], ["Si", 0.8891, 0.6435, 0.9702], ["Si", 0.4317, 0.3287, 0.5219], ["Si", 0.958, 0.1646, 0.3305], ["O", 0.3665, 0.5917, 0.6776], ["Si", 0.0546, 0.6793, 0.7484], ["O", 0.1984, 0.6564, 0.086], ["O", 0.7226, 0.996, 0.712], ["O", 0.0545, 0.8747, 0.4259], ["O", 0.4173, 0.2526, 0.8], ["Si", 0.0985, 0.1752, 0.9472], ["O", 0.1099, 0.5031, 0.2596], ["Sc", 0.5809, 0.9778, 0.3153], ["Si", 0.2978, 0.3201, 0.1258], ["O", 0.5115, 0.4107, 0.6036], ["O", 0.1386, 0.1074, 0.5968], ["O", 0.7835, 0.2025, 0.0461], ["O", 0.915, 0.1703, 0.4643], ["Si", 0.1772, 0.8878, 0.3608], ["Sc", 0.0962, 0.934, 0.5797], ["O", 0.8526, 0.917, 0.881], ["Si", 0.2966, 0.099, 0.2741], ["Si", 0.7925, 0.4606, 0.3773], ["Sc", 0.6212, 0.6744, 0.3532], ["O", 0.0598, 0.9025, 0.0784], ["O", 0.8575, 0.1763, 0.7502], ["O", 0.0782, 0.057, 0.865], ["Si", 0.7289, 0.1413, 0.7254], ["Si", 0.2726, 0.7375, 0.9795], ["O", 0.8481, 0.742, 0.0592], ["Si", 0.3287, 0.3115, 0.8845], ["O", 0.3757, 0.635, 0.2428], ["O", 0.8849, 0.0164, 0.1032], ["O", 0.1562, 0.5958, 0.7763], ["Si", 0.2882, 0.5652, 0.79], ["Sc", 0.1614, 0.2665, 0.5117], ["O", 0.588, 0.803, 0.2422], ["O", 0.6788, 0.1935, 0.6098], ["Sc", 0.3724, 0.4956, 0.3587], ["O", 0.6046, 0.1597, 0.3434], ["O", 0.741, 0.4172, 0.9584], ["O", 0.226, 0.2161, 0.9076], ["Sc", 0.7659, 0.8823, 0.0409], ["Sc", 0.8057, 0.6502, 0.5927], ["Si", 0.7888, 0.1105, 0.1455], ["Sc", 0.0949, 0.5004, 0.092], ["Sc", 0.8325, 0.2829, 0.9031], ["Sc", 0.5249, 0.7287, 0.0993], ["O", 0.207, 0.7669, 0.2935], ["O", 0.969, 0.609, 0.6627], ["O", 0.9867, 0.7085, 0.8754], ["O", 0.2838, 0.4314, 0.8342], ["Sc", 0.9557, 0.4301, 0.6239], ["O", 0.6618, 0.201, 0.8318], ["O", 0.2085, 0.9855, 0.2585], ["Si", 0.019, 0.0184, 0.1383], ["O", 0.7112, 0.9841, 0.4339], ["O", 0.5034, 0.9344, 0.4861], ["O", 0.4145, 0.0391, 0.3039], ["O", 0.0925, 0.8097, 0.7077], ["Sc", 0.7425, 0.1533, 0.447], ["O", 0.7972, 0.7989, 0.6955], ["O", 0.6875, 0.5828, 0.7066], ["O", 0.7818, 0.6157, 0.884], ["O", 0.6898, 0.7271, 0.4993], ["Si", 0.5959, 0.2968, 0.3138], ["O", 0.8236, 0.4141, 0.7541], ["O", 0.3372, 0.6447, 0.8996], ["Si", 0.2807, 0.7089, 0.1934], ["O", 0.2641, 0.1627, 0.3964], ["O", 0.8354, 0.1718, 0.2657], ["O", 0.5611, 0.573, 0.0745], ["O", 0.5588, 0.7672, 0.6941], ["O", 0.4334, 0.1963, 0.5637], ["O", 0.3373, 0.3989, 0.2304]]}, "run_times": ["r²SCAN and HSE06 on the channel's crystal in our DFT code (8 atoms): 46 s on 16 vCPUs (Intel Xeon).", "melt, quench and vibrations of the glass with PET-MAD, 6 runs (110 atoms): 1,724 to 2,504 s each on 4 vCPUs (AMD EPYC).", "r²SCAN relaxation of the glass in our DFT code, 6 runs (110 atoms): 144 to 370 s each on 16 vCPUs (AMD EPYC, Intel Xeon).", "levels of the glass in our DFT code, once with HSE06 and twice with dielectric-dependent PBE0, 6 runs (110 atoms): 204 to 1,012 s each on 16 vCPUs (AMD EPYC).", "melt and quench of the insulator on the channel with PET-MAD, 10 runs (243 atoms): 618 to 1,673 s each on 16 vCPUs (AMD EPYC, Intel Xeon).", "r²SCAN relaxation of the stack in our DFT code, 10 runs (243 atoms): 191 to 976 s each on 16 vCPUs (AMD EPYC, Intel Xeon)."]}